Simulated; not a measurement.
{"formula": "Er2Zn(SO4)2(TeO3)2", "space_group": "P-1", "property": "Bader charges", "method": {"name": "r²SCAN, with Bader's analysis of the density", "program": "our DFT code", "known_error": "In our tests on ten compounds of lanthanides with 4f in the core, our DFT code's charge on the lanthanide was 0.03 to 0.08 e higher than VASP's, and no other element's differed by more."}, "notes": ["Sites are numbered by element in the order of the structure's list, and are given only where an element's atoms differ by 0.05 e or more.", "A Bader charge is not an oxidation state: in a salt it's usually smaller, and in an alloy it also counts how the atoms share the space.", "Our own script averages the atoms' charges, and gives any maximum of the density on a bond between two like atoms of a non-metal or metalloid to those atoms.", "The values leave out spin–orbit coupling.", "The remaining notes are on the crystal's structure and ground state.", "Er is calculated as trivalent, with its 4f electrons held in the core, so their moment and levels are left out. Its PAW file is pslibrary's, regenerated with an added f projector that was set by agreement with VASP.", "The gap in r²SCAN is usually too narrow, but the 4f levels that are left out, above all Pr's and Tb's, can really lie inside a wide gap, and make the real one narrower still.", "The ground state's values with spin–orbit coupling are our DFT code's without it, plus the changes that VASP finds in r²SCAN, since our DFT code can't add it with our PAW files that hold 4f electrons in the core."], "structure": {"cell": {"a": 5.221, "b": 7.757, "c": 8.036, "alpha": 64.29, "beta": 73.23, "gamma": 85.42}, "sites": [["Er", "2i", 0.0774, 0.2521, 0.5178], ["Zn", "1a", 0, 0, 0], ["Te", "2i", 0.4848, 0.7249, 0.1632], ["S", "2i", 0.2411, 0.7542, 0.7475], ["O", "2i", 0.1079, 0.5919, 0.7502], ["O", "2i", 0.1349, 0.7699, 0.9304], ["O", "2i", 0.1788, 0.926, 0.5857], ["O", "2i", 0.2466, 0.559, 0.3967], ["O", "2i", 0.2486, 0.923, 0.1696], ["O", "2i", 0.2778, 0.1949, 0.7448], ["O", "2i", 0.4678, 0.2677, 0.2882]], "relaxed_in": "r²SCAN", "starting_structure": "a calculated one from the Materials Project"}, "values": {"mean_charges_e": {"Er": 2.32, "Zn": 1.41, "Te": 2.41, "S": 4.1, "O": -1.36}, "charges_of_unlike_sites_e": {"O1": -1.42, "O2": -1.42, "O3": -1.44, "O4": -1.28, "O5": -1.26, "O6": -1.27, "O7": -1.44}, "mean_basin_volumes_Å3": {"Er": 12.4, "Zn": 8.4, "Te": 18.8, "S": 3.5, "O": 14.5}}, "ground_state": {"method": "r²SCAN", "program": "our DFT code", "energy_above_hull_meV_per_atom": 0, "magnetic_order_without_4f_moments": "none"}, "run_times": {"this_property": ["Our DFT code, r²SCAN single point with Bader charges (21 atoms, 175 k-points): 26 s on 16 vCPUs (AMD EPYC)."]}}